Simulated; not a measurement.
{"formula": "ZrCo4Pt", "space_group": "F-43m", "property": "Bader charges", "method": {"name": "r²SCAN, with Bader's analysis of the density", "program": "our DFT code", "known_error": "In our tests on over 100 crystals, our DFT code's and VASP's mean charges of an element differed by 0.01 e in the median, and by about 0.3 e at most, in perchlorates, where our DFT code's match a calculation with all the electrons."}, "notes": ["A Bader charge is not an oxidation state: in a salt it's usually smaller, and in an alloy it also counts how the atoms share the space.", "Our own script averages the atoms' charges, and gives any maximum of the density on a bond between two like atoms of a non-metal or metalloid to those atoms.", "Electrons between the atoms, as in an electride, count as an atom's unless the density has a maximum there.", "The values leave out spin–orbit coupling.", "The remaining notes are on the crystal's structure and ground state.", "r²SCAN puts the magnetic metals Cr, Fe and Co too low in energy beside many of their compounds, so one that has been made can seem unstable, most of all where that element is among its competing phases.", "r²SCAN can give a metal moments that are too large, or that the real one lacks, and can choose the wrong order."], "structure": {"cell": {"a": 6.797}, "sites": [["Zr", "4a", 0, 0, 0], ["Co", "16e", 0.6246, 0.6246, 0.6246], ["Pt", "4c", 0.25, 0.25, 0.25]], "relaxed_in": "r²SCAN", "starting_structure": "a calculated one from the Alexandria database"}, "values": {"mean_charges_e": {"Zr": 1.67, "Co": -0.14, "Pt": -1.1}, "mean_basin_volumes_Å3": {"Zr": 12.4, "Co": 11.6, "Pt": 19.7}}, "ground_state": {"method": "r²SCAN", "program": "our DFT code", "energy_above_hull_meV_per_atom": 80, "magnetic_order": "ferromagnetic"}, "run_times": {"this_property": ["Our DFT code, r²SCAN single point with Bader charges (6 atoms, 10×10×10 k-mesh, spin-polarised): 54 s on 4 vCPUs (AMD EPYC)."]}}